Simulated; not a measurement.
{"formula": "YGaO3", "space_group": "P6_3cm", "property": "refractive index and optical absorption", "method": {"name": "r²SCAN by independent particles, moved to HSE06's gap, without excitons, local fields, phonons or spin–orbit coupling", "program": "dft", "known_error": "In our tests on 54 crystals with direct gaps over 1.2 eV, it missed the refractive index measured below the gap by 3% on average, while Abbe numbers were about a quarter too high, and absorption near the edge was often only half the measured."}, "notes": ["The remaining notes are on the crystal's structure and ground state.", "A real form can lie above another if it is made at high pressure or temperature. DFT can also misrank two forms, as r²SCAN puts rutile above anatase, and hcp Co above bcc.", "The gap in r²SCAN is typically 20 to 30% too narrow, by our tests."], "caution": "The crystal's structure or ground state is in some doubt; see the notes after the results.", "structure": {"cell": {"a": 6.052, "c": 11.623}, "sites": [["Y", "2a", 0, 0, 0], ["Y", "4b", "1/3", "2/3", 0.0408], ["Ga", "6c", 0.3343, 0, 0.2743], ["O", "2a", 0, 0, 0.2957], ["O", "4b", "1/3", "2/3", 0.2566], ["O", "6c", 0.3071, 0, 0.1124], ["O", "6c", 0.3591, 0, 0.4353]], "relaxed_in": "r²SCAN", "starting_structure": "a calculated one from the Materials Project"}, "values": {"refractive_index_at_long_wavelengths": 1.91, "electronic_permittivity": 3.64, "refractive_index_at_589_nm": 1.94, "refractive_index_at_589_nm_by_polarisation": {"across c": 1.94, "along c": 1.93}, "birefringence_at_long_wavelengths": 0.007, "birefringence_at_589_nm": 0.007, "abbe_number": 43, "onset_of_direct_absorption_at_1_per_μm_eV": 4.98, "onset_above_band_gap_eV": 0.24, "onset_of_direct_absorption_at_10_per_μm_eV": 5.6, "direct_absorption_at_589_nm_per_μm": 0, "efficiency_of_an_ideal_solar_cell_0.5_μm_thick_by_direct_absorption_percent": 0.0}, "ground_state": {"method": "r²SCAN", "program": "dft", "energy_above_hull_meV_per_atom": 38, "magnetic_order": "none"}, "notes_on_the_results": {"notes": ["Every transition is moved up by 1.09 eV, which makes the least direct gap 4.77 eV, as in HSE06. The band gap in HSE06 is 4.74 eV, and without phonons nothing is absorbed between the two.", "The transition across r²SCAN's least direct gap, at Γ, is forbidden or nearly so: its Kane energy 2|p|²/m is under 0.01 eV. The first transition at that point whose mean Kane energy is 1 eV or more lies 0.12 eV higher.", "Some polarisation reaches 1 per μm at 4.90 eV, and at 5.03 eV all of them do, a spread of 0.14 eV. By axis, it is first reached at 5.03 eV across c and 4.90 eV along c.", "Up to 12 eV, the mean ε₂, smoothed, has peaks of 4.2 at 9.0 eV, 4.9 at 10.0 eV and 5.4 at 11.4 eV.", "The onsets share the error of HSE06's gap. In our tests on crystals other than halides to which it gave 4 to 6 eV, HSE06 missed 14 measured band gaps by 0.4 eV on average, nearly always too narrow, and 28 edges of absorption by as much, either way.", "The remaining notes are on the crystal's structure and ground state.", "Another structure of this formula, one built by analogy in space group Pnma, lies 7 meV per atom below the crystal."]}, "run_times": {"this_property": ["HSE06 single point with band energies (30 atoms, 18 k-points, bands at 1 k-point): 41 s on 16 vCPUs (AMD EPYC).", "r²SCAN single point with independent-particle optics, 2 runs (30 atoms, 75 k-points): 47 s (1 k-point for the optics, 80 empty bands) and 18 min (113 empty bands) on 4 vCPUs (AMD EPYC).", "Together these used 85 vCPU-minutes."]}}